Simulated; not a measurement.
{"formula": "Ag3Zn6Al", "space_group": "P2_1/m", "property": "electric field gradients and quadrupole couplings", "method": {"name": "r²SCAN", "program": "dft", "known_error": "In our tests on 74 crystals, 83 quadrupole couplings of various elements lay typically 10% from the measured ones, and within 25% four times in five, though small ones can be far off."}, "notes": ["The gradients are for atoms at rest. Vzz is the tensor's principal value of largest size. A coupling is the size of eQVzz/h, for the isotope's tabulated quadrupole moment Q (Stone, IAEA, INDC(NDS)-0833, 2021). A site's number counts its element's sites in the structure's order."], "caution": "Some of these results are doubtful; see the notes after them.", "values": {"sites": {"Ag1": {"Vzz_1e21_V_per_m2": -0.78, "asymmetry": 0.25}, "Ag2": {"Vzz_1e21_V_per_m2": -1.47, "asymmetry": 0.67}, "Ag3": {"Vzz_1e21_V_per_m2": null}, "Zn1": {"Vzz_1e21_V_per_m2": -0.64, "asymmetry": 0.97, "isotope": "67Zn", "quadrupole_coupling_size_MHz": 1.89, "highest_NQR_line_MHz": 0.503}, "Zn2": {"Vzz_1e21_V_per_m2": 0.93, "asymmetry": 0.28, "isotope": "67Zn", "quadrupole_coupling_size_MHz": 2.73, "highest_NQR_line_MHz": 0.807}, "Zn3": {"Vzz_1e21_V_per_m2": 0.77, "asymmetry": 0.81, "isotope": "67Zn", "quadrupole_coupling_size_MHz": 2.27, "highest_NQR_line_MHz": 0.62}, "Zn4": {"Vzz_1e21_V_per_m2": 0.97, "asymmetry": 0.99, "isotope": "67Zn", "quadrupole_coupling_size_MHz": 2.86, "highest_NQR_line_MHz": 0.758}, "Zn5": {"Vzz_1e21_V_per_m2": 1.02, "asymmetry": 0.87, "isotope": "67Zn", "quadrupole_coupling_size_MHz": 3.02, "highest_NQR_line_MHz": 0.817}, "Zn6": {"Vzz_1e21_V_per_m2": 0.58, "asymmetry": 0.99, "isotope": "67Zn", "quadrupole_coupling_size_MHz": 1.71, "highest_NQR_line_MHz": 0.453}, "Al": {"Vzz_1e21_V_per_m2": -0.67, "asymmetry": 0.67, "Vzz_axis": "towards a neighbouring Ag", "isotope": "27Al", "quadrupole_coupling_size_MHz": 2.37, "highest_NQR_line_MHz": 0.661}}}, "structure": {"cell": {"a": 7.325, "b": 4.564, "c": 9.596, "beta": 109.34}, "sites": [["Ag", "2e", 0.0851, 0.25, 0.2311], ["Ag", "2e", 0.3014, 0.25, 0.0293], ["Ag", "2e", 0.692, 0.25, 0.626], ["Zn", "2e", 0.1048, 0.25, 0.7316], ["Zn", "2e", 0.2966, 0.25, 0.5359], ["Zn", "2e", 0.4949, 0.25, 0.3283], ["Zn", "2e", 0.4996, 0.25, 0.8289], ["Zn", "2e", 0.6939, 0.25, 0.1326], ["Zn", "2e", 0.8974, 0.25, 0.9306], ["Al", "2e", 0.8941, 0.25, 0.4309]], "relaxed_in": "r²SCAN", "starting_structure": "a calculated one from the Alexandria database"}, "ground_state": {"method": "r²SCAN", "program": "dft", "energy_above_hull_meV_per_atom": 18, "magnetic_order": "none"}, "notes_on_the_results": {"notes": ["In 10²¹ V/m², Vzz comes out as −0.6 (asymmetry 0.50) at Ag3. That isn't given as a value, since it changes much with the k-points.", "At Al, a coarser mesh of k-points changes the gradient by 14%.", "By Löwdin's projections, Al's p orbital along the axis of Vzz holds 1.10 electrons, and the two across it 1.00 each on average. These counts move charge from anions to cations, so they compare only between sites with like neighbours, and to about 0.03 electron. In our tests an imbalance of under 0.2 electron followed the gradient poorly.", "At Ag1, Ag2, Zn1, Zn2, Zn3, Zn4, Zn5 and Zn6, a coarser mesh of k-points may change the gradient by up to a quarter, or by 0.04 × 10²¹ V/m² where it is small.", "Where the asymmetry is near 1, Vzz's sign and axis say little."]}, "run_times": {"this_property": ["r²SCAN single point with electric field gradients, 2 runs (20 atoms): 27 s (288 k-points) and 59 s (630 k-points) on 16 vCPUs (AMD EPYC).", "r²SCAN single point (20 atoms, 288 k-points): 41 s on 16 vCPUs (AMD EPYC).", "Together these used 34 vCPU-minutes."]}}